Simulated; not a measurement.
{"formula": "Ta2Nb", "space_group": "I4/mmm", "property": "orbital make-up of the electronic states", "method": {"name": "r²SCAN, with Löwdin's projections of the states", "program": "our DFT code", "known_error": "In our tests on 61 crystals, our DFT code and VASP agreed within 0.05 eV on a centre and 1 point on a share nine times in ten, but another choice of orbitals often changes a share by 10 to 60% of itself, and typically moves a centre by 0.1 eV, or by 0.3 for an early metal's d and 0.7 for a metal's p."}, "notes": ["Our DFT code projects the states on free atoms' orbitals, made orthogonal by Löwdin's method, and our own script averages over energy, so counts and shares are approximate.", "A shell's centre is the mean energy of the middle 80% of its filled states, over all its element's atoms, and its marks are the means around their 10% and 90% points. Its count includes its share of the bonds, so a formally empty shell has one too.", "Energies are from the Fermi level, and states are counted down to −17 eV. A shell may have gaps between its marks, so its centre is a mean and needn't be a level. Weight in a distant band can pull a mark far out, and the centre too.", "Densities of states are of both spins, and are converged to about 5%, except beside narrow peaks and in dips. Those at the Fermi level are averaged over about 0.1 eV, so beside a steep edge they take in its tail.", "The rest of the states lies in shells that aren't named, such as most elements' outer s, or in no orbital, as between the atoms. Most metals' empty p shells aren't projected on, so their neighbours' counts and shares take in part of that weight.", "These states are calculated without spin–orbit coupling, which would split Ta 5d."], "caution": "The crystal's structure or ground state is in some doubt; see the notes after the results.", "values": {"filled_shells": {"Ta 5d": {"electrons_per_atom": 4.0, "centre_eV": -1.68, "lower_mark_eV": -3.6, "upper_mark_eV": -0.3}, "Nb 4d": {"electrons_per_atom": 4.3, "centre_eV": -1.68, "lower_mark_eV": -3.6, "upper_mark_eV": -0.3}}, "states_at_the_fermi_level_per_eV_per_atom": 1.3, "mean_states_per_eV_per_atom_in_ranges_from_the_fermi_level": {"−1.5 to 0 eV": 1.56, "−0.3 to 0 eV": 1.68, "0 to 0.3 eV": 1.11, "0 to 1.5 eV": 0.61}, "shares_at_the_fermi_level_percent": {"Ta 5d": 56, "Nb 4d": 29, "the rest": 15}, "states_at_the_fermi_level_per_eV_per_atom_of_its_element": {"Ta 5d": 1.09, "Nb 4d": 1.12}}, "structure": {"cell": {"a": 3.302, "c": 9.921}, "sites": [["Ta", "4e", 0, 0, 0.3348], ["Nb", "2a", 0, 0, 0]], "relaxed_in": "r²SCAN", "starting_structure": "a calculated one from the Open Quantum Materials Database"}, "ground_state": {"method": "r²SCAN", "program": "our DFT code", "energy_above_hull_meV_per_atom": 8, "magnetic_order": "none"}, "notes_on_the_results": {"notes": ["Within 1.5 eV of the Fermi level the density of states, per eV and atom and averaged over about 0.1 eV, is highest (2.23) at −1.45 eV. It stays above half of that from −1.68 to +0.13 eV, which reaches beyond those 1.5 eV. Within 1.5 eV of the Fermi level it is lowest (0.28) at +1.10 eV.", "The remaining notes are on the crystal's structure and ground state.", "Another structure of this formula, one from OQMD in space group P-3m1, lies 8 meV per atom below the crystal."]}, "run_times": {"this_property": ["Our DFT code, r²SCAN single point with density of states (3 atoms, 11×11×11 k-mesh, 21×21×21 k-mesh for the density of states): 24 s on 4 vCPUs (AMD EPYC)."]}}